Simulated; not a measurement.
{"formula": "MgZrMn2Ge2", "space_group": "P4mm", "property": "magnetic moments under pressure", "method": {"name": "r²SCAN, from cells of slightly less and more volume with the shape and atoms relaxed, at 0 K", "program": "dft", "known_error": "In our tests of r²SCAN on three strongly magnetic metals, the net moment's fall with pressure was within 12% of the measured one in two of them, but three times too small in YFe₂, and in 29 crystals whose d ln m/d ln V was 1 or more, another meta-GGA found no magnetic order in half, and typically differed by a factor of two in the rest."}, "notes": ["r²SCAN can give V, Cr or Mn moments that are too large, or that the real metal lacks, and may then make it far too soft. In one test, on ten metals in which a third or more of the atoms were of those elements and had at least 1 μB, three bulk moduli were 24 to 43% below the measured ones, and the rest within 18%.", "The remaining notes are on the crystal's structure and ground state.", "r²SCAN can give a metal moments that are too large, or that the real one lacks, and can choose the wrong order.", "r²SCAN's large moments on Mn made several metals' volumes over 5% too large in our tests."], "structure": {"cell": {"a": 3.905, "c": 6.804}, "sites": [["Mg", "1a", 0, 0, 0], ["Zr", "1b", 0.5, 0.5, 0.3183], ["Mn", "2c", 0.5, 0, 0.6623], ["Ge", "1a", 0, 0, 0.4058], ["Ge", "1b", 0.5, 0.5, 0.9104]], "relaxed_in": "r²SCAN", "starting_structure": "a calculated one from the Open Quantum Materials Database"}, "values": {"log_moment_slope_with_log_volume": 0.85, "hydrostatic_bulk_modulus_GPa": 91.6}, "ground_state": {"method": "r²SCAN", "program": "dft", "energy_above_hull_meV_per_atom": 70, "magnetic_order": "antiferromagnetic"}, "notes_on_the_results": {"notes": ["With 2% less and more volume (steps of 0.02 in ln V), and the shape and atoms relaxed, in the same magnetic order, the pressure changes by +1.90 and −1.77 GPa, which is a bulk modulus of 91.6 GPa. Each 1% of volume changes a by 0.35% and c by 0.29%.", "The integral of the spin density's size, which is 1.38 μB per atom, changes by −1.76% when squeezed and by +1.63% when stretched, so d ln m/d ln V is 0.85."]}, "run_times": {"this_property": ["r²SCAN relaxation in a fixed cell, 5 runs (12 atoms, 486 k-points, spin-polarised): from 17 s to 48 s (both of those: 2 steps) on 16 vCPUs, summing to 2.4 min."]}}